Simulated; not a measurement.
{"formula": "RbAgCeBr6", "space_group": "P-31c", "property": "electric field gradients and quadrupole couplings", "method": {"name": "r²SCAN+rVV10", "program": "dft", "known_error": "In our tests on 74 crystals, 83 quadrupole couplings of various elements lay typically 10% from the measured ones, and within 25% four times in five, though small ones can be far off."}, "notes": ["The gradients are for atoms at rest. Vzz is the tensor's principal value of largest size. A coupling is the size of eQVzz/h, for the isotope's tabulated quadrupole moment Q (Stone, IAEA, INDC(NDS)-0833, 2021).", "Spin–orbit coupling is left out, which can move the gradients at and beside Ce. In our tests it moved some heavy elements' by next to nothing, and Bi's in Bi₂Se₃ by over half.", "The remaining notes are on the crystal's structure and ground state.", "r²SCAN leaves the 4f electron of trivalent Ce at the Fermi level, which can make an insulator a metal. A partly filled 4f shell has several states in r²SCAN, and a calculation can end in one that is up to 0.1 eV per atom above the lowest.", "r²SCAN+rVV10 puts Cu's and Ag's filled d levels too high, so such a compound's gap is typically 1 to 2 eV too narrow, and can close."], "caution": "The crystal's structure or ground state is in some doubt; see the notes after the results.", "values": {"sites": {"Rb": {"Vzz_1e21_V_per_m2": -1.61, "asymmetry": 0.0, "isotope": "87Rb", "quadrupole_coupling_size_MHz": 5.18, "highest_NQR_line_MHz": 2.59}, "Ag": {"Vzz_1e21_V_per_m2": 0.47, "asymmetry": 0.0}, "Ce": {"Vzz_1e21_V_per_m2": null}, "Br": {"Vzz_1e21_V_per_m2": -9.08, "asymmetry": 0.15, "Vzz_axis": "at 89° to its shortest bond (to Ce)", "isotope": "79Br", "quadrupole_coupling_size_MHz": 67.8, "highest_NQR_line_MHz": 34.0}}}, "structure": {"cell": {"a": 7.162, "c": 15.08}, "sites": [["Rb", "2b", 0, 0, 0], ["Ag", "2c", "1/3", "2/3", 0.25], ["Ce", "2d", "2/3", "1/3", 0.25], ["Br", "12i", 0.0054, 0.366, 0.6406]], "relaxed_in": "r²SCAN+rVV10", "starting_structure": "a calculated one from the Alexandria database"}, "ground_state": {"method": "r²SCAN+rVV10", "program": "dft", "energy_above_hull_meV_per_atom": 44, "magnetic_order": "none"}, "notes_on_the_results": {"notes": ["In 10²¹ V/m², Vzz comes out as −3.35 (asymmetry 0.00) at Ce. That isn't given as a value, since the f shell may be partly filled, and this calculation can't be relied on for which of its orbitals are filled.", "By Löwdin's projections, Br's p orbital along the axis of Vzz holds 1.87 electrons, and the two across it 1.77 each on average. These counts move charge from anions to cations, so they compare only between sites with like neighbours, and to about 0.03 electron. In our tests an imbalance of under 0.2 electron followed the gradient poorly.", "The remaining notes are on the crystal's structure and ground state.", "Its Ce comes out tetravalent, with no moment, which is doubtful in a compound without N, O, F or Cl: in our tests Ce was trivalent in all 30 such compounds that had a gap and a measured structure, though most of their formulas ask for that. So the real crystal, if it exists, may have moments on Ce, and then a narrower gap or none, whatever the method's usual error."]}, "run_times": {"this_property": ["r²SCAN+rVV10 single point with electric field gradients (18 atoms, 75 k-points): 44 s on 16 vCPUs (Intel Xeon).", "r²SCAN+rVV10 single point (18 atoms, 75 k-points): 40 s on 16 vCPUs (Intel Xeon).", "Together these used 22 vCPU-minutes."]}}